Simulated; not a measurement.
{"material": "amorphous SiO₂/largely crystalline HfO₂ with an oxide layer of 50% C and 50% Dy", "family": "dipole layers between amorphous silica and largely crystalline hafnia", "design": {"dopant": "Dy", "codopant": "C", "share": 50}, "added_cations_1e14_per_cm2": {"C": 3.63, "Dy": 3.63}, "method": "Learned potentials made this structure. NEP89 quenched the two films, and PET-MAD relaxed them, and then, with every mass set to 25 u, melted the middle of the stack at 5000 K, held it at 3200 K for 4.5 ps, cooled it to 1400 K in 9 ps and then to 100 K, and relaxed it. r²SCAN in our DFT code at 500 eV (PAW, Γ point, dipole correction) then relaxed it for up to 12 steps, towards 0.12 eV/Å. Atoms tagged 0 stayed where the potentials put them, and those tagged 2 moved as one body. The undoped stacks' and crystalline oxides' values were calculated beforehand in our DFT code, with the same PAW files. A threshold shift is the vacuum step of a blank, which is the same stack with a layer of HfO₂, less this stack's. The learned potential is poor for open 4f shells, so it melted Y in place of Dy, and only the DFT relaxation tells the two apart. There Dy is trivalent, with its 4f electrons held in the core, so their levels are left out of the gap. In trials with C alone, no chain of bonds joined the silica to the hafnia in 12 of 16 cells. The shift of such a cell is that of two separate faces with the oxide between them, and not of a bonded gate stack. About half of the carbon was free CO₂.", "check_against_measurements": "This method missed its check: for six elements, differences between mean shifts were 0.32 V off, where 0.25 was allowed and predicting no change gives 0.44. That supports a large change's direction, and not its size. The other quantities are unchecked. No measured shift was compared for C. Measured with Dy alone, in other stacks: about −0.25 V from a 1 nm cap, of which an unknown share reached the interface (Van Elshocht et al., Journal of Vacuum Science and Technology B 27, 209, 2009).", "limits": "There is no silicon channel, gate metal or fixed charge, and the layer was put at the interface by hand. The potentials have no explicit long-range electrostatics. PET-MAD's energies favour large dipoles more than r²SCAN's do, so it probably exaggerates differences between layers. The slab's free faces can set its gap. The melt's height is fixed by an assumed volume for each oxide, which the added thickness mostly repeats.", "note": "This is one small glass. Its step scatters from glass to glass by 0.6 to 1.2 V, depending on the layer, so only the mean of many is a prediction. A state's shares are as our DFT code divides it among the atoms, and another division would give other shares.", "caution": "Some of these results are doubtful; see the notes after them.", "zero_of_the_shifts": "The blank only adds HfO₂ to HfO₂, which should shift nothing, yet its vacuum step lies 0.26 ± 0.05 V from that of the stack with no layer, for an unknown cause. So the zero of these shifts is unsure by about that much, and those from the blank were mostly more negative than the measured ones.", "threshold_shift_of_all_cells_V": {"mean": -0.302, "standard_error": 0.087, "cells": 124, "mean_from_the_stack_with_no_layer": -0.033}, "r2SCAN": {"vacuum_step_hafnia_less_silica_eV": -2.671, "slab_gap_eV": 3.397, "highest_filled_state_shares": {"O": 0.95, "Si": 0.03, "Hf": 0.0, "Dy": 0.02, "C": 0.0}, "lowest_empty_state_shares": {"O": 0.4, "Si": 0.0, "Hf": 0.6, "Dy": 0.0, "C": 0.0}, "threshold_shift_V": 1.063, "largest_force_left_eV_per_angstrom": 1.207, "dopants": {"C": {"effective_coordination_number": 2.24, "oxygen_bond_angstrom": 1.19, "share_of_its_oxygens_on_Si": 0.0, "share_of_its_oxygens_on_Hf": 0.33}, "Dy": {"effective_coordination_number": 4.88, "oxygen_bond_angstrom": 2.225, "share_of_its_oxygens_on_Si": 0.45, "share_of_its_oxygens_on_Hf": 0.45}}, "Si_O_Si_bridges": 42, "oxygens_on_one_Si": 12, "O_O_bonds": 0}, "structure_from_the_learned_potentials": {"cell_angstrom": [10.5, 10.5, 30.0], "elements": "O O O Si O Si O Si O O O Si Si O Si O Si O O Si O O O Si Si O O O Si Si O Si O Si O Si O Si O Si O O Si O Si O O O O Si O O O O O O O O O O Si O Si O Si O O O O O Si O Hf Hf O Hf O O O O O O Hf O Hf Hf O Hf O Hf O O O O O Hf Hf Hf O O Hf O Hf O O O O Hf Hf O O O Hf O O O Hf O O Hf O O O Hf O O O O O O Hf O Hf O O O Hf O O Hf O O Hf O O Dy O Dy O O O O O O O Dy O O O C C C Dy O C O", "tags": "1110100110100011111010010000001110010101011001001011010100111100100011102221121221221211112211121112121211212121221211222122212121112122121212211111111111111111111111", "positions_angstrom": [[2.792, 5.792, 10.12], [6.212, 0.071, 11.954], [4.565, 0.269, 9.949], [3.048, 6.274, 8.627], [4.467, 6.686, 12.267], [3.704, 4.766, 6.162], [3.866, 1.414, 7.672], [5.221, 9.742, 11.048], [1.242, 9.791, 12.416], [5.513, 8.206, 5.547], [6.795, 4.999, 12.342], [8.765, 9.824, 6.48], [5.03, 0.634, 8.489], [2.208, 0.648, 5.723], [2.385, 8.984, 11.59], [5.211, 2.404, 14.979], [5.646, 7.33, 9.19], [9.547, 8.406, 12.854], [8.543, 1.537, 9.981], [8.962, 6.721, 6.671], [2.904, 4.681, 12.315], [8.94, 5.704, 7.951], [10.147, 10.12, 5.635], [3.08, 6.184, 11.685], [7.987, 1.631, 8.466], [7.657, 6.452, 5.7], [0.04, 3.918, 9.108], [5.44, 9.821, 7.598], [5.764, 9.775, 5.99], [8.961, 4.293, 8.747], [3.93, 9.285, 11.944], [8.576, 8.163, 14.168], [0.864, 1.27, 9.342], [3.611, 1.467, 6.072], [2.461, 5.691, 5.559], [7.777, 2.069, 17.292], [8.666, 0.412, 7.67], [9.039, 1.844, 11.516], [1.766, 6.825, 7.806], [0.927, 10.142, 9.337], [6.324, 6.992, 7.744], [7.861, 4.34, 9.975], [3.498, 3.394, 11.466], [6.371, 1.542, 8.539], [6.106, 6.777, 6.139], [9.35, 0.45, 12.297], [8.414, 3.063, 7.817], [5.112, 5.533, 5.736], [2.211, 9.422, 10.026], [1.471, 6.856, 6.197], [6.003, 8.574, 10.176], [10.216, 9.504, 10.288], [4.819, 0.511, 5.395], [3.78, 2.222, 12.491], [8.879, 8.308, 7.076], [5.152, 3.629, 10.88], [3.632, 4.993, 7.782], [3.628, 3.132, 5.749], [2.036, 7.416, 11.924], [10.462, 2.654, 11.387], [10.17, 9.619, 11.957], [5.906, 5.985, 10.01], [1.202, 9.896, 6.142], [1.726, 8.403, 5.662], [6.479, 4.717, 10.806], [1.096, 9.805, 7.746], [4.09, 7.516, 8.825], [7.354, 10.024, 5.663], [7.921, 2.587, 12.339], [2.404, 3.089, 10.292], [0.832, 2.758, 10.023], [10.402, 6.494, 5.929], [4.158, 9.414, 24.171], [9.415, 9.41, 24.183], [5.305, 0.662, 24.605], [3.233, 9.337, 20.372], [1.772, 4.118, 20.952], [0.379, 2.41, 22.786], [1.832, 7.683, 20.898], [5.631, 5.913, 22.786], [5.301, 4.164, 24.6], [4.717, 9.473, 18.841], [4.154, 5.911, 24.17], [8.161, 2.41, 22.6], [5.781, 0.646, 19.287], [1.496, 0.662, 23.068], [9.9, 2.494, 19.088], [8.281, 9.748, 17.108], [9.753, 9.526, 18.605], [8.361, 5.91, 20.417], [0.382, 9.411, 22.788], [8.156, 5.913, 22.599], [1.83, 2.433, 18.93], [9.547, 7.61, 20.536], [4.293, 4.31, 20.42], [1.491, 7.66, 23.064], [5.82, 3.998, 19.168], [3.178, 2.382, 20.424], [7.029, 7.685, 20.822], [2.865, 0.666, 24.543], [0.55, 0.736, 19.261], [0.058, 7.656, 24.598], [3.05, 5.946, 20.513], [5.301, 7.662, 24.601], [7.468, 7.823, 17.39], [1.742, 0.741, 20.911], [8.119, 0.662, 24.561], [6.018, 7.841, 18.914], [4.156, 2.411, 24.173], [1.852, 9.58, 18.937], [2.904, 5.908, 22.581], [2.75, 5.755, 15.187], [1.492, 4.16, 23.066], [2.91, 9.422, 22.583], [4.764, 6.942, 17.432], [5.636, 9.414, 22.791], [8.517, 2.427, 20.587], [7.692, 3.566, 16.754], [2.862, 4.163, 24.539], [9.413, 2.407, 24.183], [0.376, 5.908, 22.783], [6.868, 5.793, 18.943], [8.116, 7.662, 24.556], [6.746, 4.162, 23.082], [0.058, 4.158, 24.6], [4.26, 0.611, 20.707], [2.909, 2.409, 22.582], [7.034, 4.077, 20.892], [2.862, 7.664, 24.533], [9.598, 0.599, 20.705], [8.526, 9.359, 20.546], [4.323, 7.45, 20.226], [9.41, 5.908, 24.182], [7.019, 0.763, 20.958], [8.115, 4.161, 24.556], [8.165, 9.419, 22.6], [0.513, 4.171, 19.336], [0.062, 0.659, 24.603], [7.211, 9.603, 19.058], [6.751, 0.663, 23.085], [4.676, 2.317, 18.917], [5.635, 2.412, 22.792], [6.746, 7.663, 23.083], [8.991, 9.204, 15.389], [4.839, 4.726, 17.477], [6.058, 6.511, 13.583], [7.043, 8.344, 13.744], [8.168, 5.781, 16.711], [3.013, 2.646, 15.668], [5.855, 5.821, 15.838], [9.108, 1.175, 17.089], [9.58, 4.274, 20.804], [9.636, 5.691, 18.627], [7.269, 2.376, 18.93], [6.687, 0.795, 17.144], [5.934, 2.004, 12.623], [1.26, 7.983, 16.55], [0.786, 4.909, 16.08], [2.528, 9.697, 15.647], [4.093, 2.522, 15.3], [1.769, 5.323, 15.616], [5.133, 5.842, 16.897], [0.584, 7.663, 18.973], [8.668, 6.648, 14.84], [1.902, 8.848, 16.091], [1.834, 5.773, 18.925]]}, "structure_after_r2SCAN": {"cell_angstrom": [10.5, 10.5, 30.0], "elements": "O O O Si O Si O Si O O O Si Si O Si O Si O O Si O O O Si Si O O O Si Si O Si O Si O Si O Si O Si O O Si O Si O O O O Si O O O O O O O O O O Si O Si O Si O O O O O Si O Hf Hf O Hf O O O O O O Hf O Hf Hf O Hf O Hf O O O O O Hf Hf Hf O O Hf O Hf O O O O Hf Hf O O O Hf O O O Hf O O Hf O O O Hf O O O O O O Hf O Hf O O O Hf O O Hf O O Hf O O Dy O Dy O O O O O O O Dy O O O C C C Dy O C O", "tags": "1110100110100011111010010000001110010101011001001011010100111100100011102221121221221211112211121112121211212121221211222122212121112122121212211111111111111111111111", "positions_angstrom": [[2.752, 5.827, 10.126], [6.238, -0.112, 12.03], [4.628, 0.292, 9.984], [3.048, 6.274, 8.627], [4.487, 6.759, 12.184], [3.704, 4.766, 6.162], [3.866, 1.414, 7.672], [5.219, 9.692, 11.036], [1.228, 9.855, 12.36], [5.513, 8.206, 5.547], [6.987, 5.298, 12.266], [8.765, 9.824, 6.48], [5.03, 0.634, 8.489], [2.208, 0.648, 5.723], [2.369, 9.011, 11.574], [5.038, 1.855, 14.847], [5.637, 7.284, 9.174], [9.601, 8.325, 12.53], [8.514, 1.557, 9.996], [8.962, 6.721, 6.671], [2.956, 4.736, 12.337], [8.94, 5.704, 7.951], [10.147, 10.12, 5.635], [3.081, 6.225, 11.673], [7.987, 1.631, 8.466], [7.657, 6.452, 5.7], [0.04, 3.918, 9.108], [5.44, 9.821, 7.598], [5.764, 9.775, 5.99], [8.961, 4.293, 8.747], [3.914, 9.308, 11.934], [9.104, 8.022, 14.061], [0.938, 1.321, 9.336], [3.611, 1.467, 6.072], [2.461, 5.691, 5.559], [7.789, 1.881, 16.687], [8.666, 0.412, 7.67], [9.016, 1.873, 11.52], [1.766, 6.825, 7.806], [0.974, 10.197, 9.298], [6.324, 6.992, 7.744], [7.889, 4.328, 9.99], [3.521, 3.434, 11.514], [6.371, 1.542, 8.539], [6.106, 6.777, 6.139], [9.329, 0.459, 12.278], [8.414, 3.063, 7.817], [5.112, 5.533, 5.736], [2.227, 9.433, 10.01], [1.471, 6.856, 6.197], [6.004, 8.499, 10.211], [10.222, 9.607, 10.196], [4.819, 0.511, 5.395], [3.758, 2.214, 12.496], [8.879, 8.308, 7.076], [5.232, 3.653, 11.041], [3.632, 4.993, 7.782], [3.628, 3.132, 5.749], [2.04, 7.452, 11.965], [10.447, 2.664, 11.385], [10.178, 9.675, 11.837], [5.855, 5.905, 9.943], [1.202, 9.896, 6.142], [1.726, 8.403, 5.662], [6.541, 4.755, 10.827], [1.096, 9.805, 7.746], [4.09, 7.516, 8.825], [7.354, 10.024, 5.663], [7.877, 2.603, 12.359], [2.411, 3.153, 10.347], [0.849, 2.793, 10.033], [10.402, 6.494, 5.929], [4.474, 9.261, 23.542], [9.731, 9.256, 23.554], [5.62, 0.508, 23.976], [3.497, 9.175, 19.762], [2.065, 3.959, 20.314], [0.694, 2.256, 22.157], [2.107, 7.526, 20.268], [5.946, 5.76, 22.157], [5.617, 4.01, 23.971], [4.961, 9.307, 18.266], [4.47, 5.757, 23.541], [8.476, 2.256, 21.971], [6.025, 0.472, 18.701], [1.812, 0.508, 22.439], [10.164, 2.286, 18.419], [8.547, 9.594, 16.453], [9.987, 9.486, 18.005], [8.638, 5.766, 19.784], [0.697, 9.257, 22.159], [8.472, 5.759, 21.97], [2.127, 2.257, 18.337], [9.81, 7.483, 19.883], [4.597, 4.167, 19.731], [1.806, 7.506, 22.435], [6.151, 3.815, 18.43], [3.491, 2.269, 19.794], [7.313, 7.55, 20.22], [3.18, 0.512, 23.914], [0.866, 0.573, 18.69], [0.374, 7.502, 23.969], [3.334, 5.77, 19.865], [5.616, 7.508, 23.972], [7.784, 7.65, 16.861], [2.053, 0.568, 20.312], [8.435, 0.508, 23.932], [6.284, 7.705, 18.327], [4.471, 2.257, 23.544], [2.114, 9.414, 18.329], [3.219, 5.754, 21.952], [2.618, 4.917, 15.05], [1.808, 4.006, 22.437], [3.225, 9.268, 21.954], [4.986, 6.923, 16.806], [5.952, 9.26, 22.162], [8.824, 2.261, 19.957], [7.459, 3.445, 16.42], [3.177, 4.009, 23.91], [9.728, 2.253, 23.554], [0.692, 5.755, 22.154], [7.097, 5.672, 18.356], [8.431, 7.508, 23.927], [7.062, 4.008, 22.453], [0.373, 4.004, 23.971], [4.532, 0.474, 20.114], [3.224, 2.255, 21.953], [7.331, 3.906, 20.224], [3.177, 7.51, 23.904], [9.919, 0.459, 20.15], [8.797, 9.25, 19.908], [4.599, 7.288, 19.638], [9.726, 5.754, 23.553], [7.328, 0.553, 20.365], [8.43, 4.007, 23.927], [8.48, 9.265, 21.971], [0.78, 3.987, 18.668], [0.378, 0.505, 23.974], [7.469, 9.464, 18.427], [7.066, 0.509, 22.456], [4.95, 2.161, 18.288], [5.951, 2.258, 22.163], [7.061, 7.509, 22.454], [9.924, 8.94, 15.185], [4.974, 4.713, 16.944], [6.24, 6.92, 13.295], [7.515, 8.478, 14.255], [8.34, 5.608, 16.201], [2.752, 1.819, 15.268], [6.043, 5.714, 15.266], [9.121, 1.108, 16.254], [9.872, 4.108, 20.149], [9.843, 5.539, 18.013], [7.533, 2.088, 18.378], [6.739, 0.605, 16.58], [5.911, 1.869, 12.566], [1.803, 7.558, 16.051], [0.913, 3.941, 16.269], [2.985, 9.197, 14.908], [3.871, 1.847, 14.99], [1.78, 4.433, 15.653], [5.314, 5.784, 16.326], [0.84, 7.521, 18.33], [9.222, 6.451, 14.504], [2.386, 8.396, 15.473], [2.065, 5.624, 18.31]]}, "notes_on_the_results": {"known_limit": "Where our DFT code holds a lanthanide's 4f shell in the core, it uses pslibrary's PAW files with an added f projector. That projector was set by agreement with VASP, so a repeat in VASP isn't wholly independent. "}, "run_times": ["melt and quench of 2 cells with the learned potential PET-MAD, 64 runs (166 atoms): 3,417 to 6,874 s each on 4 vCPUs (AMD EPYC, Intel Xeon).", "r²SCAN relaxation in our DFT code, 124 runs (166 atoms): 164 to 922 s each on 16 vCPUs (AMD EPYC, Intel Xeon).", "HSE06 single point in our DFT code, 4 runs (166 atoms): 474 to 797 s each on 16 vCPUs (AMD EPYC, Intel Xeon)."]}